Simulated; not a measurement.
{"title": "A matched pair for the selective deposition of Cu: Cu(hfac)₂, with aniline as the inhibitor, on Ru(0001) and on Si₃N₄", "precursor": "Cu(hfac)₂ [bis(hexafluoroacetylacetonato)copper]", "inhibitor": "aniline", "co-reactant": "H₂ [hydrogen]", "series": ["Selective deposition: each precursor, after aniline, on two surfaces. The first is bare Ru(0001), and the second is amorphous Si₃N₄ with 4.3 NH₂ and 4.3 NH per nm²"], "method": "Plane-wave PAW DFT, on periodic slabs. Learned potentials quenched any glass and proposed the poses and paths, and r²SCAN+rVV10 refined the lowest, so it gives the structures, bond lengths and charges. The other functionals' energies are single points on those structures, with hybrids only where the slab has a gap. A lower pose or path may exist, and only a few sorts of first reaction were searched. On a layer those were up to three sorts at what is left of the surface, and one attack on the inhibitor.", "known_errors": "Such calculations failed our test of whether they predict a measured selectivity. A kinetic rule, which we fixed beforehand, turned their energies into a call of growth on one surface, on the other, or with no selectivity. It was right for 22 of 50 published cases (44%), where always saying “no selectivity” is right for 25. Of the 25 selective cases it got 6 and had 3 backwards, and it called 9 of the other 25 selective. Where all the functionals agreed it was right for 19 of 38. On 24 further cases it got 11, as does that same guess. This tests the slabs, the energies and that rule together, and says nothing of any one energy's accuracy. The simpler comparisons of rates that are given here weren't tested themselves, and neither they nor the methods' agreement should be read as a forecast of whether or where a film grows. Each surface is one small, ideal patch, which is taken to stay as it is. A rate is that of the most reactive site that was found, however scarce, so a face with few such sites can seem as reactive as one with many. Steps, grain boundaries, dirt, later reactions, the precursor's decomposition in the gas and the growth of nuclei are left out, so a ratio of first steps' rates isn't a film's selectivity. This method's transition states missed our check against measurements: r²SCAN+rVV10 put 18 of 19, mostly of small molecules on silicon and metals, lower against the gas than experiments do, and was off by 0.38 eV on average (76% of their mean size, or 3.7 decades in a rate at 250 °C), and rev-vdW-DF2 by 0.30 eV (59%). A second check judged r²SCAN+rVV10's mean errors by pass marks that we fixed beforehand. Its measurements are mostly of small molecules, and its desorptions mostly of weakly bound ones, near 200 K. The 55 free-energy barriers to desorption from metals were 22% off, mostly too high, which passes, but is no better than guessing one value for all (rev-vdW-DF2 was 30% off, mostly too low, and misses). Without Au and Ag r²SCAN+rVV10's error is 32%, which would miss. The 31 on bare oxides and graphite were 18% off, which passes (rev-vdW-DF2 was 29% off, and misses). The 20 prefactors of desorption were 1.5 decades off, mostly too high, which only just passes, but is no better than guessing one value for all. The 16 free-energy barriers to a first reaction on metals were 26% off, mostly too low, which misses (rev-vdW-DF2 was 26% off, mostly too low, and misses). The 14 free-energy barriers to a layer's decomposition on metals were 51% off, mostly too high, which misses, and is no better than guessing one value for all (rev-vdW-DF2 was 50% off, and misses). The worst was four times too high, in a perfect layer that left its fragments no free site, and 3 more layers gave no value. The 10 chances that a precursor reacts at a collision were 4.2 decades off, too high in 8, which misses, and is no better than guessing one value for all (rev-vdW-DF2 was 4.0 decades off, too high in 8, and misses). About half of those references are our estimates from the dose that saturates a face, whereas the calculation is for its best site. The 12 chances that H₂ or CH₄ reacts at a collision with a metal were 1.6 decades off, too high in 12, which passes (rev-vdW-DF2 was 1.0 decades off, too high in 10, and passes). The 43 full layers' densities were 27% off, which misses. On metals the outcome was right for 42 of 43 molecules that react on heating, and 18 of 27 that leave whole, which misses. Another 5 of its slowest cases hadn't ended. No rate was checked for a precursor of Mo, Ru or Hf, on a native oxide, or for any precursor on a layer. The Si₃N₄ slab isn't in its lowest form. The values here count from the slab as it was prepared, unless they say otherwise.", "definitions": "Energies are electronic ones, in eV, with no zero-point term. A binding energy, a top and a reaction energy count from the surface and the molecule apart, and are negative where they lie lower. A reaction's top is its highest saddle, or what stands in for one, and its products may lie higher still. Its barrier is that top above the whole molecule's bound state, as it's given. No barrier was searched between that state and the gas or a path's start, so the desorption barrier is taken as the binding's size. A reaction's values are those of the site where its path was followed, and its product may lie lower at another. A table of the fastest reaction's rates takes each method's own fastest at each temperature. But on a layer each reaction's way in from the gas was followed too, and gives the top where it's the harder step. A layer's loss counts from the intact layer, with any co-reactant apart. It's that of one of the better-held molecules, so a weaker one may go sooner, and the last ones later. A method that has no value for it is given r²SCAN+rVV10's in the fates. Those and the uptakes are a freshly dosed layer's, before any co-reactant. A star marks what is bound to the surface, and ·H a molecule or ligand that has taken up a hydrogen.", "rates": {"about": "Rates are by transition-state theory, from each named method's energies on r²SCAN+rVV10's structures, with a value for each temperature. The spread is the range of the methods' logarithms. rev-vdW-DF2 and optB88-vdW are close kin, so their agreement shows little. Gases are ideal, with their translation, rigid rotation, symmetry number and spin. Calculated vibrations are r²SCAN+rVV10's harmonic ones, of the whole molecule and of the surface's light atoms that it engages. A small imaginary one counts as real, and any under 50 cm⁻¹ is raised to that. Estimated vibrations come from a rule of ours, which turns a gas's rigid motions into soft vibrations and is fitted to calculated ones, so their prefactors are only typical ones. On 919 calculated states, most of them outside that fit, it misses the free energy's thermal part by 12% on average (about 13-fold in a rate at 280 °C), and by far more with bulky ligands, so it's shifted to match a like calculated state where there is one. For a bulky precursor that is bonded or reacting on an insulator's layer, that shift instead comes from fits of ours to how tightly its structure is held, made on about 4,000 calculated states. With each face left out in turn, they miss those states' thermal part by 5% on average (about threefold in a rate at 250 °C). They're less sure in the most crowded states, and at a top that is no saddle. On a conductor's layer the same fits are used, and are less sure, since they were made on insulators. They're corrected there by half of their mean miss on the clean face, for that precursor or else for others. Every site is taken to cover 0.2 nm², to match the calculated one, to ignore its neighbours and to trap each molecule that strikes it while it's empty. Desorption follows from that by detailed balance. “At once” marks a constant over kT/h, about 10¹³ s⁻¹, where this theory fails and no spread is given. A reaction's rate is how fast an unreacted site is converted for good, if that were its only reaction. A product can fall back until its by-product leaves, or until a further step uses it up, which is assumed to take a second. Only the time that a site spends unreacted is counted, so a rate can exceed that step's. A reaction with no barrier, whose product lies below the bound molecule, is taken straight from the gas, with no wait as that molecule, so its rate is an upper limit. A layer's group that leaves as a molecule counts as lost only once it's in the gas. An H atom that splits off an arriving molecule on a metal is assumed not to return. The rate includes the wait for a molecule, so it can't exceed the collisions, and methods that all reach that limit may still differ on the barrier. Tunnelling, other conformers and a weakly bound molecule's free gliding are left out, so the spread isn't the whole error. These are single steps on an ideal face, and not rates of growth.", "celsius": [150, 250, 350], "pressures_Pa": {"precursor": 10, "inhibitor": 100, "co-reactant": 100}}, "surfaces": {"Ru(0001)": {"is": "bare Ru(0001)", "work_function_eV": {"r²SCAN+rVV10": 5.14}}, "Si₃N₄": {"is": "amorphous Si₃N₄ with 4.3 NH₂ and 4.3 NH per nm²", "note": "This is one patch of 1.2 nm² of one glass, whose sites differ from each other and from other patches'. Its top has tetrahedra that share an edge, which may be unusually reactive.", "slab's_band_edges_from_the_vacuum_eV": {"r²SCAN+rVV10": {"highest_filled": -4.53, "lowest_empty": -0.76}, "HSE06-D3(BJ)": {"highest_filled": -5.15, "lowest_empty": -0.75}}}}, "precursor_on_the_clean_surfaces": {"Ru(0001)": {"cell": "1.57 nm², 100 atoms before the gas, 3×3 k-points and 570 eV", "doubts": ["Some of these results are doubtful; see the notes after them."], "whole_molecule": {"held_by": "6 bonds between its C and the face's Ru, 2 bonds between its Cu and the face's Ru and 6 bonds between its O and the face's Ru", "shortest_distances_Å": {"its C to the face's Ru": 2.13, "its Cu to the face's Ru": 2.64, "its O to the face's Ru": 2.18}, "its_most_stretched_bond": "Cu–O, by 25%", "bader_charge_of_the_bound_molecule_e": -2.37, "binding_energy_eV": {"r²SCAN+rVV10": -5.53, "rev-vdW-DF2": -4.66, "optB88-vdW": -4.63, "spread": "0.90 eV (16%)"}, "vibrations": "calculated", "desorption": {"log10_prefactor_per_second_at_250_C": 21.7, "log10_rate_constant_per_second": {"r²SCAN+rVV10": [-45.1, -32.3, -23.6], "rev-vdW-DF2": [-34.7, -23.9, -16.6], "optB88-vdW": [-34.3, -23.6, -16.3], "spread": [10.8, 8.7, 7.3]}}}, "fastest_reaction_by_r²SCAN+rVV10_at_250_C": {"equation": "Cu(hfac)₂ → C₁₀HCuF₁₂O₄* + H*, by C–H scission", "sort": "scission of one of its C–H bonds", "lengths_at_its_top_Å": {"C–H, parting": 1.28}, "bader_charge_of_the_gas's_atoms_at_its_end_e": -2.72, "reaction_energy_eV": {"r²SCAN+rVV10": -5.33, "rev-vdW-DF2": -4.54, "optB88-vdW": -4.41, "spread": "0.92 eV (17%)"}, "vibrations": "calculated", "log10_prefactor_per_second_at_250_C": 13.5}, "other_reactions": [{"equation": "Cu(hfac)₂ → Cu(hfac)* + hfac*", "doubts": ["Some of these results are doubtful; see the notes after them."], "r²SCAN+rVV10": {"reaction_energy_eV": -4.77}, "notes_on_the_results": {"doubts": ["At 250 °C its product mostly falls back.", "Its top has no imaginary vibration among the atoms that were moved, so it's very flat, or needs more of the face to move.", "One of its bonds parts where no saddle was located, so its saddle is that of another stage."]}}], "notes_on_the_results": {"doubts": ["The bound molecule comes within 2.8 Å of its periodic image, so its energy includes that contact.", "The bound molecule has a bond far longer than in the gas (Cu–O, by 25%), so it's only loosely called whole."]}}, "Si₃N₄": {"cell": "2.33 nm², 210 atoms before the gas, 1×1 k-points and 570 eV", "doubts": ["Some of these results are doubtful; see the notes after them."], "whole_molecule": {"held_by": "1 bond between its Cu and the face's N and 1 hydrogen bond between its F and the face's H", "shortest_distances_Å": {"its Cu to the face's N": 2.23, "its F to the face's H": 2.14}, "bader_charge_of_the_bound_molecule_e": -0.19, "binding_energy_eV": {"r²SCAN+rVV10": -1.72, "rev-vdW-DF2": -1.35, "optB88-vdW": -1.86, "HSE06-D3(BJ)": -1.62, "spread": "0.51 eV (30%)"}, "vibrations": "calculated", "desorption": {"log10_prefactor_per_second_at_250_C": 18.9, "log10_rate_constant_per_second": {"r²SCAN+rVV10": [-0.3, 3.4, 5.9], "rev-vdW-DF2": [4.1, 6.9, 8.8], "optB88-vdW": [-2.0, 2.0, 4.7], "HSE06-D3(BJ)": [0.9, 4.3, 6.7], "spread": [6.1, 4.1]}}}, "fastest_reaction_by_r²SCAN+rVV10_at_250_C": {"equation": "N–H* + Cu(hfac)₂ → N–Cu(hfac)* + Hhfac", "doubts": ["Some of these results are doubtful; see the notes after them."], "sort": "exchange of its hfac with the face's N–H", "lengths_at_its_top_Å": {"N–H, parting": 1.67, "H–O, forming": 1.03, "Cu–N, forming": 1.82}, "reaction_energy_with_the_by_product_in_the_gas_eV": {"r²SCAN+rVV10": 0.46, "rev-vdW-DF2": 0.19, "optB88-vdW": 0.09, "HSE06-D3(BJ)": 0.46, "spread": "0.37 eV (80%)"}, "desorption_barrier_of_the_by_product_eV": {"r²SCAN+rVV10": 0.95, "rev-vdW-DF2": 0.68, "optB88-vdW": 1.02, "HSE06-D3(BJ)": 0.77, "spread": "0.34 eV (36%)"}, "vibrations": "calculated and estimated", "log10_prefactor_per_second_at_250_C": 12.8, "notes_on_the_results": {"doubts": ["Its top has no imaginary vibration among the atoms that were moved, so it's very flat, or needs more of the face to move.", "Its saddle is very loose, or another motion's."]}}, "notes_on_the_results": {"doubts": ["The lowest pose, at -1.91 eV in r²SCAN+rVV10, has one of the molecule's own bonds open. It isn't taken as the bound molecule, as a reaction's path opens such a bond on its way. That can be easy, and a molecule that settles in that pose is held more firmly, and may face higher barriers, than is given."]}}}, "inhibitor_on_the_clean_surfaces": {"Ru(0001)": {"cell": "1.01 nm², 64 atoms before the gas, 3×3 k-points and 510 eV", "whole_molecule": {"held_by": "3 bonds between its C and the face's Ru and 1 bond between its N and the face's Ru", "shortest_distances_Å": {"its C to the face's Ru": 2.15, "its N to the face's Ru": 2.21}, "its_most_stretched_bond": "C–C, by 4%", "bader_charge_of_the_bound_molecule_e": -0.29, "binding_energy_eV": {"r²SCAN+rVV10": -3.48, "rev-vdW-DF2": -3.03, "optB88-vdW": -2.75, "spread": "0.73 eV (21%)"}, "vibrations": "calculated", "desorption": {"log10_prefactor_per_second_at_250_C": 19.0, "log10_rate_constant_per_second": {"r²SCAN+rVV10": [-22.2, -14.3, -8.9], "rev-vdW-DF2": [-16.8, -10.0, -5.3], "optB88-vdW": [-13.5, -7.2, -3.0], "spread": [8.7, 7.1, 5.9]}}}, "fastest_reaction_by_r²SCAN+rVV10_at_250_C": {"equation": "aniline → NHPh* + H*, by N–H scission", "doubts": ["Some of these results are doubtful; see the notes after them."], "sort": "scission of its N–H bond", "lengths_at_its_top_Å": {"N–H, parting": 1.45}, "bader_charge_of_the_gas's_atoms_at_its_end_e": -1.01, "vibrations": "calculated and estimated", "log10_prefactor_per_second_at_250_C": 13.3, "notes_on_the_results": {"doubts": ["By r²SCAN+rVV10 at 250 °C its H could return within a second, so its rate holds only if that H is carried off.", "Its reaction energy is that of a lower form of the product, to which no way was calculated."]}}, "other_reactions": [{"equation": "aniline → C₆H₆N* + H*, by C–H scission"}]}, "Si₃N₄": {"cell": "1.16 nm², 105 atoms before the gas, 1×1 k-points and 510 eV", "whole_molecule": {"held_by": "1 hydrogen bond between its H and the face's N", "shortest_distances_Å": {"its H to the face's N": 2.11}, "bader_charge_of_the_bound_molecule_e": -0.02, "binding_energy_eV": {"r²SCAN+rVV10": -0.89, "rev-vdW-DF2": -0.82, "optB88-vdW": -0.97, "HSE06-D3(BJ)": -0.98, "ωB97M-V": -0.91, "spread": "0.16 eV (18%)"}, "vibrations": "calculated", "desorption": {"log10_prefactor_per_second_at_250_C": 17.1, "log10_rate_constant_per_second": {"r²SCAN+rVV10": [7.8, 9.6, 10.8], "rev-vdW-DF2": [8.7, 10.3, 11.4], "optB88-vdW": [6.8, 8.8, 10.1], "HSE06-D3(BJ)": [6.8, 8.8, 10.1], "ωB97M-V": [7.6, 9.4, 10.7], "spread": [1.9, 1.5, 1.3]}}}, "fastest_reaction_by_r²SCAN+rVV10_at_250_C": {"equation": "aniline → NHPh* + H*, by N–H scission, opening one of the face's Si–N bonds", "sort": "scission of its N–H bond", "lengths_at_its_top_Å": {"N–H, parting": 1.36, "N–Si, parting": 1.89, "H–N, forming": 1.26, "N–Si, forming": 2.05}, "bader_charge_of_the_gas's_atoms_at_its_end_e": -0.46, "vibrations": "calculated", "log10_prefactor_per_second_at_250_C": 11.9}, "other_reactions": [{"equation": "NH₂* + aniline → NHPh* + NH₃", "r²SCAN+rVV10": {"reaction_energy_with_the_by_product_in_the_gas_eV": -0.27}}]}}, "inhibitor_layers": {"Ru(0001)": {"form": "a layer of C₆H₆N from aniline, held by N–Ru and C–Ru bonds (aniline → C₆H₆N* + ½ H₂)", "molecules_in_the_cell": 3, "molecules_per_nm2": 1.9, "height_Å": 2.6, "bonds_to_the_face": {"N–Ru": {"for_each_molecule": 1.0, "mean_Å": 2.14}, "C–Ru": {"for_each_molecule": 4.7, "mean_Å": 2.28}}, "share_of_the_face_hidden_from_above": 0.74, "widest_opening_from_above_Å": 3.6, "widest_opening_with_one_missing_Å": 6.8, "energy_of_adding_the_first_eV": {"r²SCAN+rVV10": -2.85, "rev-vdW-DF2": -2.47, "optB88-vdW": -2.26, "spread": "0.59 eV (21%)"}, "loss_by_H₂": {"equation": "C₆H₆N* + H₂ → aniline + H*", "doubts": ["Some of these results are doubtful; see the notes after them."], "note": "In r²SCAN+rVV10 its top is crossed far faster than this, and the rate is set by the escape of what leaves.", "reaction_energy_with_the_by_product_adsorbed_eV": {"rev-vdW-DF2": -0.86, "optB88-vdW": -0.77}, "reaction_energy_with_the_by_product_in_the_gas_eV": {"r²SCAN+rVV10": 1.84, "rev-vdW-DF2": 1.58, "optB88-vdW": 1.45, "spread": "0.39 eV (21%)"}, "vibrations": "calculated", "log10_rate_per_molecule_per_second": {"r²SCAN+rVV10": [-14.5, -9.3, -6.3], "rev-vdW-DF2": [-10.7, -6.8, -4.2], "optB88-vdW": [-9.2, -5.6, -3.2], "spread": [5.3, 3.7, 3.1]}, "notes_on_the_results": {"doubts": ["The layer is crowded, in that its weakest molecule gains 0.5 eV less than a lone one in r²SCAN+rVV10. Any one molecule's loss can relieve that, so a fast loss may only thin the layer."]}}}, "Si₃N₄": {"no_layer": "No layer was built, since by r²SCAN+rVV10 the whole molecule leaves within a second even at 100 °C, and no reaction that was found would leave a lasting product within an hour at 1 kPa and up to 400 °C."}}, "precursor_on_a_full_layer": {"Ru(0001)": {"cell": "1.57 nm², with 139 atoms in the slab and its layer, 2×2 k-points and a cutoff of 570 eV", "not_searched": ["No further reaction was searched, since in the learned potential the precursor reacts freely with the face itself."], "whole_molecule": {"held_by": "bonding of its Cu to an inhibitor's N, bonding of its O to the face's Ru, bonding of its Cu to the face's Ru and hydrogen bonding of its O to an inhibitor's H", "shortest_distances_Å": {"its Cu to the face's Ru": 2.8, "its O to the face's Ru": 2.23, "its Cu to an inhibitor's N": 1.89}, "height_of_its_Cu_above_the_undisturbed_layer's_highest_heavy_atom_Å": 0.3, "bader_charge_of_the_bound_molecule_e": -0.93, "binding_energy_eV": {"r²SCAN+rVV10": -2.24, "rev-vdW-DF2": -1.96, "optB88-vdW": -2.42, "spread": "0.46 eV (21%)"}, "vibrations": "estimated", "desorption": {"log10_prefactor_per_second_at_250_C": 19.7, "log10_rate_constant_per_second": {"r²SCAN+rVV10": [-6.9, -1.8, 1.6], "rev-vdW-DF2": [-3.7, 0.8, 3.9], "optB88-vdW": [-9.1, -3.6, 0.2], "spread": [5.4, 4.4, 3.7]}}}}}, "precursor_on_a_layer_with_one_molecule_missing": {"Ru(0001)": {"cell": "1.57 nm², with 126 atoms in the slab and its layer, 2×2 k-points and a cutoff of 570 eV", "not_searched": ["No further reaction was searched, since in the learned potential the precursor reacts freely with the face itself."], "whole_molecule": {"held_by": "bonding of its Cu to an inhibitor's N, bonding of its O to the face's Ru, bonding of its C to the face's Ru, bonding of its Cu to the face's Ru and hydrogen bonding of its F to an inhibitor's H", "shortest_distances_Å": {"its C to the face's Ru": 2.14, "its O to the face's Ru": 2.02, "its Cu to an inhibitor's N": 1.9}, "height_of_its_Cu_above_the_undisturbed_layer's_highest_heavy_atom_Å": 0.4, "bader_charge_of_the_bound_molecule_e": -1.45, "binding_energy_eV": {"r²SCAN+rVV10": -3.77, "rev-vdW-DF2": -3.22, "optB88-vdW": -3.46, "spread": "0.55 eV (15%)"}, "vibrations": "estimated", "desorption": {"log10_prefactor_per_second_at_250_C": 20.3, "log10_rate_constant_per_second": {"r²SCAN+rVV10": [-24.5, -15.9, -10.1], "rev-vdW-DF2": [-18.0, -10.7, -5.7], "optB88-vdW": [-20.8, -12.9, -7.6], "spread": [6.5, 5.2, 4.4]}}}, "fastest_reaction_by_r²SCAN+rVV10_at_250_C": {"equation": "Cu(hfac)₂ → its products* (Cu–O parted)", "doubts": ["Some of these results are doubtful; see the notes after them."], "sort": "the reaction of a pose as DFT relaxed it", "reaction_energy_eV": {"r²SCAN+rVV10": -4.36, "rev-vdW-DF2": -3.79, "optB88-vdW": -3.99, "spread": "0.57 eV (13%)"}, "vibrations": "estimated", "notes_on_the_results": {"doubts": ["No barrier was found on the path to its product, so its rate is an upper limit.", "That nothing hinders its way from the gas is the learned potential's finding alone."]}}}}, "comparison": {"about": "These are calculated steps on ideal slabs, and no forecast of whether or where a film grows, even where the methods agree. A rule that we built on such steps called 22 of 50 published cases of selective deposition rightly (44%), where always saying “no selectivity” gets 25. What follows comes from the same states as the rates above. The precursor's uptake is how often an empty site gains it for at least a second. Where the bound molecule stays that long, every collision is assumed to count, less any that a calculated saddle before that state turns back. Otherwise it's the collisions times the chance of its likeliest reaction that leaves its central atom there. It has a range where a product can fall back or carry that atom off, or where the whole molecule, if it ignored its neighbours, would fill most sites but leaves within a second, as the further step that uses that state up takes a second or no time. Where r²SCAN+rVV10 has a by-product leave within that second, its calculated exit is the further step, and gives no range. By our own criterion the inhibitor stays where a lone molecule takes the layer's form within 100 s at 100 Pa, and then can't return to the gas within a second. A form that loses an H to a metal, or an acidic one to a bare metallic nitride's N or a metal's adsorbed O (whose hop to the metal is assumed), stays instead unless it's over 0.2 eV uphill in free energy, with that H adsorbed or gone as H₂ at 0.1 Pa, and always where we lack the H's energy. The layer is then taken to be complete, unless heat removes one of its molecules, or takes one over the top of a scission on a metal (other than a β hydrogen's), within a second, which may only thin it, and the precursor then has no rate. Nor has it where a form that wouldn't last crosses such a top, or loses one of two fragments other than H, sooner than it returns to the gas. Otherwise, where no form stays the surface is taken to be clean, though a few molecules may still break there, and where only another form does, whose layer wasn't calculated, the precursor has no rate. A layer is full by our own cut-off on what a further molecule gains, and a missing molecule's site is as it was before the inhibitor came. Further bonds, cross-links and reactions of a molecule's leftover ligands are left out, and only a few sorts of loss were searched. A form that has given off a by-product is assumed not to return, though on a hydroxylated oxide it might, by taking a neighbouring OH's proton.", "the_inhibitor's_fate": {"Ru(0001)": {"note": "These leave out its decomposition, which has no calculated rate.", "r²SCAN+rVV10": ["stays unless it decomposes", "stays unless it decomposes", "stays unless it decomposes"], "rev-vdW-DF2": ["stays unless it decomposes", "stays unless it decomposes", "stays unless it decomposes"], "optB88-vdW": ["stays unless it decomposes", "stays unless it decomposes", "stays unless it decomposes"]}, "Si₃N₄": {"r²SCAN+rVV10": ["reacts too slowly to stay", "reacts too slowly to stay", "reacts too slowly to stay"], "rev-vdW-DF2": ["reacts too slowly to stay", "reacts too slowly to stay", "reacts too slowly to stay"], "optB88-vdW": ["reacts too slowly to stay", "reacts too slowly to stay", "reacts too slowly to stay"], "HSE06-D3(BJ)": ["reacts too slowly to stay", "reacts too slowly to stay", "reacts too slowly to stay"], "ωB97M-V": ["reacts too slowly to stay", "reacts too slowly to stay", "reacts too slowly to stay"]}}, "log10_of_the_precursor's_uptake_on_Ru(0001)_over_that_on_Si₃N₄": {"without the inhibitor": {"r²SCAN+rVV10": [0.0, "0.0 to 4.7"], "rev-vdW-DF2": ["0.0 to 4.4", 4.8, 5.0], "optB88-vdW": [0.0, 1.0, 1.6]}}, "at_250_C": {"the inhibitor": "By r²SCAN+rVV10, on Ru(0001) the inhibitor stays unless it decomposes, and on Si₃N₄ it reacts too slowly to stay. On Ru(0001) one more molecule would still lower the free energy, by about 0.2 eV, so a real layer may be denser, and may block better. On Ru(0001) no rate is given for the layer's loss by heat.", "without the inhibitor": "By r²SCAN+rVV10, on Ru(0001) the precursor binds by 5.5 eV and stays, and is assumed to be taken up at every collision, which is an upper limit, as any barrier on its way in is left out. On Ru(0001) its bound state already has a bond far longer than in the gas, and so is partly reacted. On Si₃N₄ the precursor is taken up by reacting (N–H* + Cu(hfac)₂ → N–Cu(hfac)* + Hhfac), at about 10^-1 s⁻¹, or at about 10^4 s⁻¹ if the whole molecule, which fills most sites but leaves within a second, is used up at once. On Si₃N₄ that reaction may have an easier way than the one that is given, so the rate may be too low. Its calculated uptake is left undecided between the two by r²SCAN+rVV10, but at least tenfold faster on Ru(0001) by rev-vdW-DF2 and optB88-vdW. It's over 1 s⁻¹ on both by optB88-vdW."}}, "run_times": {"about": "Measured hours of all the calculations that this pair draws on, most of which other records share. A card is a GPU.", "programs": ["dft", "dft", "PET-MAD-S 1.6.0", "dft-python", "simple-dftd3 1.7"], "r²SCAN+rVV10": {"core_hours": 3375.72}, "rev-vdW-DF2": {"core_hours": 183.26}, "optB88-vdW": {"core_hours": 207.75}, "HSE06-D3(BJ)": {"core_hours": 24.6, "card_hours": 0.05}, "ωB97M-V": {"core_hours": 0.26, "card_hours": 0.08}, "searches, and other runs": {"core_hours": 638.67, "card_hours": 0.22}}}